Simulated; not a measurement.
{"formula": "Rb2NaInBr6", "space_group": "I4/m", "property": "orbital make-up of the electronic states", "method": {"name": "r²SCAN+rVV10, with Löwdin's projections of the states", "program": "our DFT code", "known_error": "In our tests on 61 crystals, our DFT code and VASP agreed within 0.05 eV on a centre and 1 point on a share nine times in ten, but another choice of orbitals often changes a share by 10 to 60% of itself, and typically moves a centre by 0.1 eV, or by 0.3 for an early metal's d and 0.7 for a metal's p."}, "notes": ["Our DFT code projects the states on free atoms' orbitals, made orthogonal by Löwdin's method, and our own script averages over energy, so counts and shares are approximate.", "A shell's centre is the mean energy of the middle 80% of its filled states, over all its element's atoms, and its marks are the means around their 10% and 90% points. Its count includes its share of the bonds, so a formally empty shell has one too.", "Energies are from the valence-band top, and states are counted down to −17 eV. A shell may have gaps between its marks, so its centre is a mean and needn't be a level. Weight in a distant band can pull a mark far out, and the centre too.", "The shares of the highest filled and the lowest empty state are means over any states that are degenerate with them. Those within 0.3 eV can differ, since a flatter band nearby can outweigh that state.", "The rest of the states lies in shells that aren't named, such as most elements' outer s, or in no orbital, as between the atoms. Most metals' empty p shells aren't projected on, so their neighbours' counts and shares take in part of that weight.", "These states are calculated without spin–orbit coupling, which would split Br 4p, In 5p and Rb 4p.", "The remaining notes are on the crystal's structure and ground state.", "The gap of a halide in r²SCAN+rVV10 is typically 25 to 35% too narrow, by our tests."], "structure": {"cell": {"a": 7.581, "c": 11.276}, "sites": [["Rb", "4d", 0, 0.5, 0.25], ["Na", "2a", 0, 0, 0], ["In", "2b", 0, 0, 0.5], ["Br", "4e", 0, 0, 0.2604], ["Br", "8h", 0.1994, 0.3174, 0]], "relaxed_in": "r²SCAN+rVV10", "starting_structure": "a calculated one from the Open Quantum Materials Database"}, "values": {"filled_shells": {"Rb 4p": {"electrons_per_atom": 6.0, "centre_eV": -9.04, "lower_mark_eV": -9.1, "upper_mark_eV": -9.0}, "In 5s": {"electrons_per_atom": 0.9, "centre_eV": -5.55, "lower_mark_eV": -13.8, "upper_mark_eV": -4.6}, "In 5p": {"electrons_per_atom": 1.5, "centre_eV": null, "lower_mark_eV": null, "upper_mark_eV": -2.2}, "Br 4p": {"electrons_per_atom": 5.6, "centre_eV": -1.04, "lower_mark_eV": -2.7, "upper_mark_eV": -0.2}}, "shares_within_0.3_eV_of_the_valence_band_top_percent": {"Br 4p": 99, "the rest": 1}, "shares_within_0.3_eV_of_the_conduction_band_bottom_percent": {"In 5s": 45, "Br 4p": 31, "the rest": 24}, "shares_of_the_highest_filled_state_percent": {"Br 4p": 100}, "shares_of_the_lowest_empty_state_percent": {"In 5s": 43, "Br 4p": 27, "the rest": 30}}, "ground_state": {"method": "r²SCAN+rVV10", "program": "our DFT code", "energy_above_hull_meV_per_atom": 6, "magnetic_order": "none"}, "notes_on_the_results": {"notes": ["Part of In 5p lies far down, among the s bands, which pull its lower mark down to −13.4 eV, and can pull its centre too, which comes out at −6.20 eV, so neither is given as a value.", "The highest energy at which Rb 4p holds most of the states is −8.94 eV, and the next band begins 4.00 eV above that."]}, "run_times": {"this_property": ["Our DFT code, r²SCAN+rVV10 single point with density of states (10 atoms, 5×5×5 k-mesh, 10×10×10 k-mesh for the density of states): 30 s on 16 vCPUs (Intel Xeon)."]}}